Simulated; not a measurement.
{"formula": "Tl2NiCl3F", "space_group": "Immm", "property": "magnetic ground state among collinear orders", "method": {"name": "r²SCAN+U (U = 2.4 eV on Ni)", "program": "dft", "known_error": "On oxides and halides with a U in our tests, it told rightly whether a magnet has a net moment or is an antiferromagnet in 158 of 184, missed measured ordered moments by 0.3 μB on average, and gave an order to 10 of 11 that really have none. Its competing phases and elements may have used any of our builds. Put on one zero, their energies agreed within 0.13 meV per atom in nine of ten, but about one magnetic run in fifty ended in another state."}, "notes": ["The moments are spins alone, and a site's is that within a sphere whose radius is about 0.4 of its atom's shortest bond.", "A label such as Cl2 counts that element's sites, in the structure's order.", "The values with spin–orbit coupling rest on a further run, with no atom moved and the spins started along c. All the others leave it out.", "In our tests on five chlorides and bromides, the gap in r²SCAN with a U was up to 1.5 eV too narrow. We have tested no fluoride, whose gap may be several eV too narrow."], "caution": "Some of these results are doubtful; see the notes after them.", "structure": {"cell": {"a": 4.026, "b": 5.015, "c": 16.389}, "sites": [["Tl", "4i", 0, 0, 0.3529], ["Ni", "2a", 0, 0, 0], ["Cl", "2d", 0.5, 0, 0.5], ["Cl", "4i", 0, 0, 0.1467], ["F", "2b", 0, 0.5, 0.5]], "relaxed_in": "r²SCAN+U (U = 2.4 eV on Ni)", "starting_structure": "a calculated one from the Alexandria database"}, "values": {"magnetic_order": "antiferromagnetic", "kind_of_order_is_decided_in_this_method": true, "net_moment_μB_per_formula_unit": 0.0, "site_moments_μB": {"Ni": [1.67, -1.67], "Cl2": [0.03, -0.03]}, "with_spin_orbit": {"sizes_of_spin_moments_μB": {"Ni": 1.67}}, "without_it_on_the_same_k_points": {"sizes_of_spin_moments_μB": {"Ni": 1.67}}, "list_of_orders": [{"order": "the ground state's order (spins opposed in all of the Ni–Ni pairs at 4.03 Å, all at 5.04 Å and half at 8.80 Å)", "energy_meV_per_magnetic_atom": -58}, {"order": "spins opposed in none of the Ni–Ni pairs at 4.03 Å, all at 5.04 Å and half at 8.80 Å", "energy_meV_per_magnetic_atom": -33}, {"order": "spins opposed in all of the Ni–Ni pairs at 4.03 Å, none at 5.04 Å and half at 8.80 Å", "energy_meV_per_magnetic_atom": -26}, {"order": "parallel spins", "energy_meV_per_magnetic_atom": 0}]}, "ground_state": {"method": "r²SCAN+U", "program": "dft", "energy_above_hull_meV_per_atom": 30}, "notes_on_the_results": {"notes": ["By their coarse meshes of k-points, the list's energies can be several meV off.", "Spins are opposed in all of the Ni–Ni pairs at 4.03 Å and in all at 5.02 Å. The spins form alternating (110) layers, 3.1 Å apart. The pairs that Cl or F bridges at over 140° are Ni–F–Ni at 4.03 Å (180°), all opposed; and Ni–Cl–Ni at 5.02 Å (180°), all opposed.", "This is the lowest state found from six collinear starts. The list's distances and energies, per Ni, are from rougher runs with fewer k-points, on the structure relaxed from parallel spins. With the two compared states relaxed and with the full k-points, this state lies 58 meV per Ni below parallel spins. The list leaves out further states, from +0.1 up."]}}